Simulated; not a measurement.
{"formula": "BaMgSnTe3", "space_group": "P2_1/m", "property": "infrared spectrum", "method": {"name": "r²SCAN+rVV10, from the harmonic vibrations at Γ and the Born charges, with the response to a field in r²SCAN", "program": "dft", "known_error": "In our tests of r²SCAN on 200 measured infrared and Raman lines of 41 crystals, half of the frequencies were within 1.6% and nine in ten within 7%, soft ones worst, but no intensity was compared with a measurement."}, "notes": ["By symmetry, the optical modes are 12Ag + 6Bg, seen in Raman spectra alone; and 5Au + 10Bu, seen in infrared spectra alone.", "Only a few kinds of bond are examined in naming a mode's motion, so it may also stretch others.", "The lines are at their harmonic, transverse frequencies. Stability away from Γ wasn't calculated. Intensities are areas, averaged over directions and for a mole of the formula as it's written. A relative one has the largest as 100, and is null where symmetry forbids the line. Brackets give the direction of the field that is absorbed. Only the main shares of the kinetic energy are given.", "The values leave out spin–orbit coupling.", "The remaining notes are on the crystal's structure and ground state.", "The gap in r²SCAN+rVV10 is typically 20 to 30% too narrow, by our tests."], "caution": "Some of these results are doubtful; see the notes after them.", "values": {"infrared_active_lines": 15, "strongest_line_cm-1": 87, "its_intensity_km_per_mol": 206, "total_intensity_km_per_mol": 1435, "highest_polar_longitudinal_frequency_cm-1": 293, "lines": [{"frequency_cm-1": 34, "symmetry": "Ag", "relative_intensity": null, "raman_active": true, "kinetic_energy": "Te 45%, Ba 29%, Sn 25%"}, {"frequency_cm-1": 35, "symmetry": "Bu (⊥ b)", "relative_intensity": 1, "raman_active": false, "kinetic_energy": "Te 68%"}, {"frequency_cm-1": 41, "symmetry": "Bg", "relative_intensity": null, "raman_active": true, "kinetic_energy": "Te 51%, Ba 38%"}, {"frequency_cm-1": 42, "symmetry": "Au (∥ b)", "relative_intensity": 0, "raman_active": false, "kinetic_energy": "Te 82%"}, {"frequency_cm-1": 47, "symmetry": "Bu (⊥ b)", "relative_intensity": 3, "raman_active": false, "kinetic_energy": "Te 59%, Sn 27%"}, {"frequency_cm-1": 51, "symmetry": "Ag", "relative_intensity": null, "raman_active": true, "kinetic_energy": "Te 48%, Sn 31%, Ba 20%"}, {"frequency_cm-1": 55, "symmetry": "Au (∥ b)", "relative_intensity": 76, "raman_active": false, "kinetic_energy": "Sn 70%, Ba 17%"}, {"frequency_cm-1": 58, "symmetry": "Ag", "relative_intensity": null, "raman_active": true, "kinetic_energy": "Te 50%, Ba 38%"}, {"frequency_cm-1": 59, "symmetry": "Bg", "relative_intensity": null, "raman_active": true, "kinetic_energy": "Sn 79%"}, {"frequency_cm-1": 73, "symmetry": "Ag", "relative_intensity": null, "raman_active": true, "kinetic_energy": "Te 81%"}, {"frequency_cm-1": 74, "symmetry": "Bg", "relative_intensity": null, "raman_active": true, "kinetic_energy": "Te 83%"}, {"frequency_cm-1": 78, "symmetry": "Bu (⊥ b)", "relative_intensity": 44, "raman_active": false, "kinetic_energy": "Te 52%, Ba 35%"}, {"frequency_cm-1": 80, "symmetry": "Au (∥ b)", "relative_intensity": 53, "raman_active": false, "kinetic_energy": "Te 57%, Ba 43%"}, {"frequency_cm-1": 85, "symmetry": "Bg", "relative_intensity": null, "raman_active": true, "kinetic_energy": "Te 67%, Ba 31%"}, {"frequency_cm-1": 87, "symmetry": "Bu (⊥ b)", "relative_intensity": 100, "raman_active": false, "kinetic_energy": "Te 63%, Ba 25%"}, {"frequency_cm-1": 89, "symmetry": "Ag", "relative_intensity": null, "raman_active": true, "kinetic_energy": "Te 64%, Ba 20%"}, {"frequency_cm-1": 93, "symmetry": "Ag", "relative_intensity": null, "raman_active": true, "kinetic_energy": "Te 51%, Ba 43%"}, {"frequency_cm-1": 94, "symmetry": "Ag", "relative_intensity": null, "raman_active": true, "kinetic_energy": "Sn 41%, Te 40%, Ba 18%"}, {"frequency_cm-1": 95, "symmetry": "Bg", "relative_intensity": null, "raman_active": true, "kinetic_energy": "Te 82%, Ba 18%"}, {"frequency_cm-1": 95, "symmetry": "Au (∥ b)", "relative_intensity": 78, "raman_active": false, "kinetic_energy": "Te 74%, Ba 19%"}, {"frequency_cm-1": 95, "symmetry": "Bu (⊥ b)", "relative_intensity": 40, "raman_active": false, "kinetic_energy": "Ba 62%, Te 23%"}, {"frequency_cm-1": 111, "symmetry": "Ag", "relative_intensity": null, "raman_active": true, "kinetic_energy": "Te 86%"}, {"frequency_cm-1": 112, "symmetry": "Bu (⊥ b)", "relative_intensity": 43, "raman_active": false, "kinetic_energy": "Te 69%, Sn 29%"}, {"frequency_cm-1": 113, "symmetry": "Bu (⊥ b)", "relative_intensity": 4, "raman_active": false, "kinetic_energy": "Te 80%"}, {"frequency_cm-1": 115, "symmetry": "Ag", "relative_intensity": null, "raman_active": true, "kinetic_energy": "Te 85%"}, {"frequency_cm-1": 133, "symmetry": "Ag", "relative_intensity": null, "raman_active": true, "kinetic_energy": "Sn 63%, Te 35%"}, {"frequency_cm-1": 140, "symmetry": "Bu (⊥ b)", "relative_intensity": 24, "raman_active": false, "kinetic_energy": "Sn 54%, Te 45%"}, {"frequency_cm-1": 191, "symmetry": "Ag", "relative_intensity": null, "raman_active": true, "kinetic_energy": "Mg 94%", "motion": "stretches Mg–Te"}, {"frequency_cm-1": 210, "symmetry": "Bu (⊥ b)", "relative_intensity": 78, "raman_active": false, "kinetic_energy": "Mg 81%, Te 16%", "motion": "stretches Mg–Te"}, {"frequency_cm-1": 216, "symmetry": "Au (∥ b)", "relative_intensity": 97, "raman_active": false, "kinetic_energy": "Mg 85%", "motion": "stretches Mg–Te"}, {"frequency_cm-1": 227, "symmetry": "Bg", "relative_intensity": null, "raman_active": true, "kinetic_energy": "Mg 91%", "motion": "stretches Mg–Te"}, {"frequency_cm-1": 285, "symmetry": "Bu (⊥ b)", "relative_intensity": 55, "raman_active": false, "kinetic_energy": "Mg 90%", "motion": "stretches Mg–Te"}, {"frequency_cm-1": 292, "symmetry": "Ag", "relative_intensity": null, "raman_active": true, "kinetic_energy": "Mg 91%", "motion": "stretches Mg–Te"}]}, "structure": {"cell": {"a": 9.555, "b": 4.581, "c": 10.359, "beta": 103.34}, "sites": [["Ba", "2e", 0.1855, 0.25, 0.2197], ["Mg", "2e", 0.0991, 0.25, 0.6083], ["Sn", "2e", 0.6568, 0.25, 0.1266], ["Te", "2e", 0.1034, 0.25, 0.8738], ["Te", "2e", 0.5611, 0.25, 0.8348], ["Te", "2e", 0.7939, 0.25, 0.4957]], "relaxed_in": "r²SCAN+rVV10", "starting_structure": "a calculated one from the Alexandria database"}, "ground_state": {"method": "r²SCAN+rVV10", "program": "dft", "energy_above_hull_meV_per_atom": 62, "magnetic_order": "none"}, "notes_on_the_results": {"notes": ["The second strongest line, at 216 cm⁻¹, is 97% as strong as the strongest, so a small error could make them change places.", "The Born charges, as means over directions and each element's atoms, are 2.87 for Ba, 1.79 for Mg, 3.32 for Sn and −2.66 for Te. A line's dipole needn't follow from the mean Born charges, since their principal values run from 2.27 to 3.71 for Ba, from 1.10 to 2.27 for Mg, from 1.60 to 4.75 for Sn and from −3.53 to −1.49 for Te."]}, "run_times": {"this_property": ["r²SCAN+rVV10 finite-difference Γ-point phonons with their ground state (12 atoms, 36 k-points): 2.9 min on 16 vCPUs (Intel Xeon).", "r²SCAN DFPT permittivity and Born charges with their ground state (12 atoms, 36 k-points, further k-points of its own for the field's response): 1.9 min on 16 vCPUs (Intel Xeon).", "Together these used 77 vCPU-minutes."]}}